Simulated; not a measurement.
{"formula": "Na2CeGeSe4", "space_group": "P2/m", "property": "refractive index and optical absorption", "method": {"name": "r²SCAN+rVV10 by independent particles, moved to HSE06's gap, without excitons, local fields, phonons or spin–orbit coupling", "program": "dft", "known_error": "In our tests on 54 crystals with direct gaps over 1.2 eV, it missed the refractive index measured below the gap by 3% on average, while Abbe numbers were about a quarter too high, and absorption near the edge was often only half the measured."}, "notes": ["The onsets share the error of HSE06's gap. In our three tests on gaps that end in an empty f level, HSE06 without spin–orbit coupling lay 0 to 1.1 eV above the measured optical gap.", "Coordinates of k are in the reciprocal axes of the conventional cell.", "The remaining notes are on the crystal's structure and ground state.", "r²SCAN leaves the 4f electron of trivalent Ce at the Fermi level, which can make an insulator a metal. A partly filled 4f shell has several states in r²SCAN, and a calculation can end in one that is up to 0.1 eV per atom above the lowest."], "caution": "Some of these results are doubtful; see the notes after them.", "values": {"refractive_index_at_long_wavelengths": 2.93, "electronic_permittivity": 8.57, "refractive_index_at_589_nm": 3.2, "refractive_index_at_589_nm_by_polarisation": {"nearly perpendicular to the ab plane": 2.9, "at 3° from a": 3.24, "along b": 3.45}, "birefringence_at_long_wavelengths": 0.541, "birefringence_at_589_nm": 0.55, "abbe_number": null, "onset_of_direct_absorption_at_1_per_μm_eV": 1.12, "onset_above_band_gap_eV": 0.1, "onset_of_direct_absorption_at_10_per_μm_eV": 1.59, "direct_absorption_at_589_nm_per_μm": 6.4, "efficiency_of_an_ideal_solar_cell_0.5_μm_thick_by_direct_absorption_percent": 28.4}, "structure": {"cell": {"a": 7.152, "b": 4.144, "c": 7.137, "beta": 108.96}, "sites": [["Na", "1a", 0, 0, 0], ["Na", "1e", 0.5, 0.5, 0], ["Ce", "1f", 0, 0.5, 0.5], ["Ge", "1g", 0.5, 0, 0.5], ["Se", "2m", 0.2477, 0, 0.7309], ["Se", "2n", 0.257, 0.5, 0.2741]], "relaxed_in": "r²SCAN+rVV10", "starting_structure": "a calculated one from the Alexandria database"}, "ground_state": {"method": "r²SCAN+rVV10", "program": "dft", "energy_above_hull_meV_per_atom": 81, "magnetic_order": "none"}, "notes_on_the_results": {"notes": ["Every transition is moved up by 0.60 eV, which makes the least direct gap 1.04 eV, as in HSE06. That is also its band gap, to within 0.02 eV.", "The transition across r²SCAN+rVV10's least direct gap, at the zone-boundary point k = (0, 0.5, 0), is forbidden or nearly so: its Kane energy 2|p|²/m is under 0.01 eV. The first transition at that point whose mean Kane energy is 1 eV or more lies 2.53 eV higher.", "Some polarisation reaches 1 per μm at 1.09 eV, and at 1.20 eV all of them do, a spread of 0.10 eV. The first polarisation lies along b and the last at 16° from c, 90° apart.", "Up to 8 eV, the mean ε₂, smoothed by 0.1 eV, has peaks of 3.9 at 1.6 eV, 4.8 at 2.6 eV, 13 at 3.8 eV and 11 at 5.1 eV.", "Light of 589 nm lies above the direct gap, so the index there is the real part of a complex one, which we haven't tested and which can change fast with the wavelength. The mean index rises by 0.3622 from 656 to 486 nm, for an Abbe number of 6.1, which doesn't count, since the crystal absorbs at or near those wavelengths.", "Sunlight (AM1.5G) offers 47.1 mA/cm² above the band gap of 1.02 eV, of which a film 500 nm thick on a mirror, with no reflection at its front, absorbs 42.4. With only the radiative loss of a perfect absorber with that gap, a film's efficiency would be 28.4%. That is as uncertain as the absorption near the edge.", "The shift exceeds the gap that it corrects, so the strength of the absorption near the edge is uncertain. r²SCAN+rVV10 misplaces the f levels of Ce, so the transitions from or to them are unreliable.", "Spin–orbit coupling, which is left out, narrows the least direct gap by 0.11 eV, and may move the onsets by as much.", "The remaining notes are on the crystal's structure and ground state.", "In r²SCAN+rVV10, a gap as narrow as this crystal's is often half the real one, or less.", "Its Ce comes out tetravalent, with no moment, which is doubtful in a compound without N, O, F or Cl: in our tests Ce was trivalent in all 30 such compounds that had a gap and a measured structure, though most of their formulas ask for that. So the real crystal, if it exists, may have moments on Ce, and then a narrower gap or none, whatever the method's usual error."]}, "run_times": {"this_property": ["HSE06 single point with band energies (8 atoms, 80 k-points, bands at 7 k-points): 3.8 min on 16 vCPUs (Intel Xeon).", "r²SCAN+rVV10 single point with independent-particle optics (8 atoms, 144 k-points, 72-point k-mesh for the optics, 103 bands, k·p interpolation between the k-points): 84 s on 4 vCPUs (Intel Xeon).", "r²SCAN+rVV10 single point with independent-particle optics (8 atoms, 144 k-points, 1 k-point for the optics, 23 empty bands): 69 s on 4 vCPUs (Intel Xeon).", "Together these used 71 vCPU-minutes."]}}